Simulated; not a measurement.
{"material": "amorphous Si₀.₈Ti₀.₂O₂ on GaN", "family": "amorphous insulators on GaN and silicon carbide", "design": {"channel": "GaN", "host": "Si", "guest": "Ti", "share": 0.2, "nitrogen": 0}, "what": "one periodic stack of amorphous Si₀.₈Ti₀.₂O₂ and GaN(0001), with two interfaces", "formula": "Ga120Ti8H18N120O89Si32", "method": "Quenched from the melt with the learned potential PET-MAD, and partly relaxed in r²SCAN with the channel's inner planes held. The barriers use this stack's line-up, HSE06 edges for the channel, and dielectric-dependent PBE0 edges for the vibrating glass. The channel is two mirrored halves, whose backs are capped with hydrogen and face each other across a gap.", "check_against_measurements": {"summary": "Barriers for holes were compared with 18 photoemission values from three groups, mostly of simple oxides on GaN. A change of insulator within one group's values was 0.63 eV off, against 1.03 eV for predicting no change, but among the metal oxides alone it was hardly better than predicting no change. Barriers for electrons failed the same check (1.6 eV off, no better than no change), and oxynitrides, the interface's own dipole and the other properties are unchecked.", "properties": {"barrier for holes": {"bar": "missed, with an error in a change of 0.63 eV, where 0.5 was allowed and predicting no change gives 1.03", "least_change_taken_as_resolved": "0.65 eV"}}, "failed": {"barrier for electrons": "an error in a change of 1.63 eV, against a bar of 0.50 and 1.60 for predicting no change"}}, "known_limit": "Against 12 measured cases on GaN and SiC, ten of this method's conduction edges were within about 0.8 eV, as often high as low. MgO's was about 3 eV too low, and that of an oxide of Al and Ti 1.5 eV too high. So a change in the barrier for electrons between insulators was no better than predicting none.", "caveats": ["By our own rule, a cell is partly crystallised if its cations' strongest Bragg peak is over half a perfect crystal's. Glassy ones have 0.15 to 0.4 of it, and some lie between.", "The hybrid's gaps of these glasses can miss those of real films by about 2 eV either way. Silica's is 9.9 eV against a measured 8.9 (Afanas'ev and Stesmans, 2000), and MgO's barriers on GaN are 2.3 eV for holes and 0.1 for electrons, against a measured 1.2 and 2.8 (Supardan and colleagues, 2019)."], "against_photoemission": "This very pair wasn't compared. In the check's SiO₂ on GaN, the barrier for holes is within 0.1 eV of the median of 2 series of measurements (whose values span 1.2 eV). This design may miss by another amount.", "quench_ps": 13.8, "partly_crystallised": false, "strongest_bragg_peak_of_the_cations": 0.239, "barriers_ev": {"electrons": 1.634, "holes": 2.971}, "r2scan_gap_at_one_k_point_ev": 2.116, "largest_force_left_ev_angstrom": 0.376, "structure_from_learned_potential": {"lattice_angstrom": [[9.567, 5.524, 0.0], [-9.567, 5.524, 0.0], [0.0, 0.0, 47.134]], "sites_fractional": [["Ga", 0.0015, 0.5024, 0.5957], ["Ga", 0.1619, 0.8314, 0.5952], ["Ga", 0.9967, 0.0013, 0.5961], ["Ga", 0.1674, 0.3358, 0.5963], ["Ga", 0.3355, 0.6771, 0.594], ["Ga", 0.3299, 0.1681, 0.5975], ["Ga", 0.4992, 0.502, 0.5935], ["Ga", 0.6631, 0.8298, 0.5951], ["Ga", 0.4984, 0.0004, 0.5948], ["Ga", 0.6655, 0.3311, 0.5944], ["Ga", 0.8296, 0.6638, 0.5945], ["Ga", 0.8366, 0.1719, 0.5951], ["N", 0.164, 0.6673, 0.581], ["N", 0.3291, 0.0012, 0.583], ["N", 0.1654, 0.1677, 0.5822], ["N", 0.3341, 0.5064, 0.582], ["N", 0.5048, 0.8397, 0.5802], ["N", 0.5, 0.3332, 0.5826], ["N", 0.6655, 0.6648, 0.5807], ["N", 0.8287, 0.0003, 0.5825], ["N", 0.6681, 0.169, 0.5813], ["N", 0.8309, 0.4967, 0.5818], ["N", 0.9941, 0.8338, 0.5815], ["N", 0.005, 0.3379, 0.5815], ["Ga", 0.166, 0.6666, 0.54], ["Ga", 0.3325, 0.0003, 0.5409], ["Ga", 0.1664, 0.1667, 0.5408], ["Ga", 0.3327, 0.5008, 0.5403], ["Ga", 0.5012, 0.8345, 0.5397], ["Ga", 0.4998, 0.3326, 0.5403], ["Ga", 0.6669, 0.6668, 0.5397], ["Ga", 0.8327, 1.0, 0.5408], ["Ga", 0.6672, 0.1668, 0.54], ["Ga", 0.8333, 0.4994, 0.5402], ["Ga", 0.9993, 0.8339, 0.5404], ["Ga", 0.0012, 0.3342, 0.5404], ["N", 0.0, 0.5, 0.5266], ["N", 0.1667, 0.8333, 0.5266], ["N", 0.0, 0.0, 0.5266], ["N", 0.1667, 0.3333, 0.5266], ["N", 0.3333, 0.6667, 0.5266], ["N", 0.3333, 0.1667, 0.5266], ["N", 0.5, 0.5, 0.5266], ["N", 0.6667, 0.8333, 0.5266], ["N", 0.5, 0.0, 0.5266], ["N", 0.6667, 0.3333, 0.5266], ["N", 0.8333, 0.6667, 0.5266], ["N", 0.8333, 0.1667, 0.5266], ["Ga", 0.0, 0.5, 0.4851], ["Ga", 0.1667, 0.8333, 0.4851], ["Ga", 0.0, 0.0, 0.4851], ["Ga", 0.1667, 0.3333, 0.4851], ["Ga", 0.3333, 0.6667, 0.4851], ["Ga", 0.3333, 0.1667, 0.4851], ["Ga", 0.5, 0.5, 0.4851], ["Ga", 0.6667, 0.8333, 0.4851], ["Ga", 0.5, 0.0, 0.4851], ["Ga", 0.6667, 0.3333, 0.4851], ["Ga", 0.8333, 0.6667, 0.4851], ["Ga", 0.8333, 0.1667, 0.4851], ["N", 0.1667, 0.6667, 0.4715], ["N", 0.3333, 1.0, 0.4715], ["N", 0.1667, 0.1667, 0.4715], ["N", 0.3333, 0.5, 0.4715], ["N", 0.5, 0.8333, 0.4715], ["N", 0.5, 0.3333, 0.4715], ["N", 0.6667, 0.6667, 0.4715], ["N", 0.8333, 1.0, 0.4715], ["N", 0.6667, 0.1667, 0.4715], ["N", 0.8333, 0.5, 0.4715], ["N", 0.0, 0.8333, 0.4715], ["N", 1.0, 0.3333, 0.4715], ["Ga", 0.1667, 0.6667, 0.43], ["Ga", 0.3333, 1.0, 0.43], ["Ga", 0.1667, 0.1667, 0.43], ["Ga", 0.3333, 0.5, 0.43], ["Ga", 0.5, 0.8333, 0.43], ["Ga", 0.5, 0.3333, 0.43], ["Ga", 0.6667, 0.6667, 0.43], ["Ga", 0.8333, 1.0, 0.43], ["Ga", 0.6667, 0.1667, 0.43], ["Ga", 0.8333, 0.5, 0.43], ["Ga", 0.0, 0.8333, 0.43], ["Ga", 1.0, 0.3333, 0.43], ["N", 0.0, 0.5, 0.4164], ["N", 0.1667, 0.8333, 0.4164], ["N", 0.0, 0.0, 0.4164], ["N", 0.1667, 0.3333, 0.4164], ["N", 0.3333, 0.6667, 0.4164], ["N", 0.3333, 0.1667, 0.4164], ["N", 0.5, 0.5, 0.4164], ["N", 0.6667, 0.8333, 0.4164], ["N", 0.5, 0.0, 0.4164], ["N", 0.6667, 0.3333, 0.4164], ["N", 0.8333, 0.6667, 0.4164], ["N", 0.8333, 0.1667, 0.4164], ["Ga", 0.0, 0.5, 0.3749], ["Ga", 0.1667, 0.8333, 0.3749], ["Ga", 0.0, 0.0, 0.3749], ["Ga", 0.1667, 0.3333, 0.3749], ["Ga", 0.3333, 0.6667, 0.3749], ["Ga", 0.3333, 0.1667, 0.3749], ["Ga", 0.5, 0.5, 0.3749], ["Ga", 0.6667, 0.8333, 0.3749], ["Ga", 0.5, 0.0, 0.3749], ["Ga", 0.6667, 0.3333, 0.3749], ["Ga", 0.8333, 0.6667, 0.3749], ["Ga", 0.8333, 0.1667, 0.3749], ["N", 0.1667, 0.6667, 0.3613], ["N", 0.3333, 1.0, 0.3613], ["N", 0.1667, 0.1667, 0.3613], ["N", 0.3333, 0.5, 0.3613], ["N", 0.5, 0.8333, 0.3613], ["N", 0.5, 0.3333, 0.3613], ["N", 0.6667, 0.6667, 0.3613], ["N", 0.8333, 1.0, 0.3613], ["N", 0.6667, 0.1667, 0.3613], ["N", 0.8333, 0.5, 0.3613], ["N", 0.0, 0.8333, 0.3613], ["N", 1.0, 0.3333, 0.3613], ["H", 0.3333, 1.0, 0.3396], ["H", 0.1667, 0.1667, 0.3396], ["H", 0.3333, 0.5, 0.3396], ["H", 0.5, 0.8333, 0.3396], ["H", 0.6667, 0.6667, 0.3396], ["H", 0.6667, 0.1667, 0.3396], ["H", 0.8333, 0.5, 0.3396], ["H", 0.0, 0.8333, 0.3396], ["H", 1.0, 0.3333, 0.3396], ["Ga", 0.0049, 0.5032, 0.9975], ["Ga", 0.153, 0.8212, 0.9979], ["Ga", 0.0003, 0.0009, 0.9992], ["Ga", 0.1685, 0.3348, 0.9985], ["Ga", 0.3322, 0.6654, 0.0028], ["Ga", 0.3356, 0.1685, 0.9997], ["Ga", 0.5007, 0.4996, 0.0035], ["Ga", 0.6617, 0.8316, 0.0007], ["Ga", 0.4981, 0.003, 0.0002], ["Ga", 0.673, 0.3352, 0.9983], ["Ga", 0.8309, 0.6702, 0.0015], ["Ga", 0.8315, 0.1653, 0.9998], ["N", 0.1652, 0.6644, 0.0143], ["N", 0.3254, 0.9946, 0.0114], ["N", 0.1685, 0.1685, 0.0129], ["N", 0.3301, 0.4973, 0.0151], ["N", 0.5002, 0.8366, 0.0141], ["N", 0.5052, 0.3314, 0.014], ["N", 0.6631, 0.6695, 0.0149], ["N", 0.8309, 0.9963, 0.0128], ["N", 0.6672, 0.1681, 0.0141], ["N", 0.8371, 0.5031, 0.0128], ["N", 0.9993, 0.8376, 0.0144], ["N", 0.0007, 0.3307, 0.0126], ["Ga", 0.1653, 0.666, 0.055], ["Ga", 0.3315, 0.9986, 0.054], ["Ga", 0.167, 0.1674, 0.0544], ["Ga", 0.3319, 0.4989, 0.0557], ["Ga", 0.5006, 0.8342, 0.0553], ["Ga", 0.5015, 0.3323, 0.0551], ["Ga", 0.6667, 0.6676, 0.0558], ["Ga", 0.8334, 0.9995, 0.0546], ["Ga", 0.6672, 0.1675, 0.0549], ["Ga", 0.8342, 0.4998, 0.0542], ["Ga", 0.0008, 0.8345, 0.055], ["Ga", 0.0007, 0.3334, 0.0542], ["N", 0.0, 0.5, 0.0687], ["N", 0.1667, 0.8333, 0.0687], ["N", 0.0, 0.0, 0.0687], ["N", 0.1667, 0.3333, 0.0687], ["N", 0.3333, 0.6667, 0.0687], ["N", 0.3333, 0.1667, 0.0687], ["N", 0.5, 0.5, 0.0687], ["N", 0.6667, 0.8333, 0.0687], ["N", 0.5, 0.0, 0.0687], ["N", 0.6667, 0.3333, 0.0687], ["N", 0.8333, 0.6667, 0.0687], ["N", 0.8333, 0.1667, 0.0687], ["Ga", 0.0, 0.5, 0.1102], ["Ga", 0.1667, 0.8333, 0.1102], ["Ga", 0.0, 0.0, 0.1102], ["Ga", 0.1667, 0.3333, 0.1102], ["Ga", 0.3333, 0.6667, 0.1102], ["Ga", 0.3333, 0.1667, 0.1102], ["Ga", 0.5, 0.5, 0.1102], ["Ga", 0.6667, 0.8333, 0.1102], ["Ga", 0.5, 0.0, 0.1102], ["Ga", 0.6667, 0.3333, 0.1102], ["Ga", 0.8333, 0.6667, 0.1102], ["Ga", 0.8333, 0.1667, 0.1102], ["N", 0.1667, 0.6667, 0.1238], ["N", 0.3333, 1.0, 0.1238], ["N", 0.1667, 0.1667, 0.1238], ["N", 0.3333, 0.5, 0.1238], ["N", 0.5, 0.8333, 0.1238], ["N", 0.5, 0.3333, 0.1238], ["N", 0.6667, 0.6667, 0.1238], ["N", 0.8333, 1.0, 0.1238], ["N", 0.6667, 0.1667, 0.1238], ["N", 0.8333, 0.5, 0.1238], ["N", 0.0, 0.8333, 0.1238], ["N", 1.0, 0.3333, 0.1238], ["Ga", 0.1667, 0.6667, 0.1653], ["Ga", 0.3333, 1.0, 0.1653], ["Ga", 0.1667, 0.1667, 0.1653], ["Ga", 0.3333, 0.5, 0.1653], ["Ga", 0.5, 0.8333, 0.1653], ["Ga", 0.5, 0.3333, 0.1653], ["Ga", 0.6667, 0.6667, 0.1653], ["Ga", 0.8333, 1.0, 0.1653], ["Ga", 0.6667, 0.1667, 0.1653], ["Ga", 0.8333, 0.5, 0.1653], ["Ga", 0.0, 0.8333, 0.1653], ["Ga", 1.0, 0.3333, 0.1653], ["N", 0.0, 0.5, 0.1789], ["N", 0.1667, 0.8333, 0.1789], ["N", 0.0, 0.0, 0.1789], ["N", 0.1667, 0.3333, 0.1789], ["N", 0.3333, 0.6667, 0.1789], ["N", 0.3333, 0.1667, 0.1789], ["N", 0.5, 0.5, 0.1789], ["N", 0.6667, 0.8333, 0.1789], ["N", 0.5, 0.0, 0.1789], ["N", 0.6667, 0.3333, 0.1789], ["N", 0.8333, 0.6667, 0.1789], ["N", 0.8333, 0.1667, 0.1789], ["Ga", 0.0, 0.5, 0.2204], ["Ga", 0.1667, 0.8333, 0.2204], ["Ga", 0.0, 0.0, 0.2204], ["Ga", 0.1667, 0.3333, 0.2204], ["Ga", 0.3333, 0.6667, 0.2204], ["Ga", 0.3333, 0.1667, 0.2204], ["Ga", 0.5, 0.5, 0.2204], ["Ga", 0.6667, 0.8333, 0.2204], ["Ga", 0.5, 0.0, 0.2204], ["Ga", 0.6667, 0.3333, 0.2204], ["Ga", 0.8333, 0.6667, 0.2204], ["Ga", 0.8333, 0.1667, 0.2204], ["N", 0.1667, 0.6667, 0.234], ["N", 0.3333, 1.0, 0.234], ["N", 0.1667, 0.1667, 0.234], ["N", 0.3333, 0.5, 0.234], ["N", 0.5, 0.8333, 0.234], ["N", 0.5, 0.3333, 0.234], ["N", 0.6667, 0.6667, 0.234], ["N", 0.8333, 1.0, 0.234], ["N", 0.6667, 0.1667, 0.234], ["N", 0.8333, 0.5, 0.234], ["N", 0.0, 0.8333, 0.234], ["N", 1.0, 0.3333, 0.234], ["H", 0.3333, 1.0, 0.2556], ["H", 0.1667, 0.1667, 0.2556], ["H", 0.3333, 0.5, 0.2556], ["H", 0.5, 0.8333, 0.2556], ["H", 0.6667, 0.6667, 0.2556], ["H", 0.6667, 0.1667, 0.2556], ["H", 0.8333, 0.5, 0.2556], ["H", 0.0, 0.8333, 0.2556], ["H", 1.0, 0.3333, 0.2556], ["Si", 0.552, 0.661, 0.8103], ["O", 0.254, 0.7044, 0.7721], ["O", 0.2814, 0.8051, 0.6768], ["Si", 0.9253, 0.6985, 0.9454], ["O", 0.641, 0.6215, 0.6774], ["O", 0.6715, 0.0038, 0.7223], ["O", 0.5215, 0.8909, 0.7807], ["O", 0.9835, 0.3645, 0.6873], ["O", 0.9334, 0.1571, 0.9001], ["Ti", 0.8822, 0.3587, 0.6567], ["O", 0.6011, 0.8478, 0.9543], ["O", 0.9182, 0.5514, 0.787], ["Ti", 0.211, 0.7342, 0.7378], ["Si", 0.177, 0.7457, 0.8415], ["Ti", 0.6874, 0.995, 0.7603], ["Si", 0.5806, 0.8142, 0.8619], ["O", 0.285, 0.0153, 0.8015], ["O", 0.9359, 0.8359, 0.6724], ["O", 0.6106, 0.6518, 0.7789], ["Si", 0.7044, 0.2518, 0.84], ["Si", 0.6151, 0.527, 0.7612], ["O", 0.879, 0.3377, 0.915], ["Ti", 0.6871, 0.4861, 0.6692], ["O", 0.4087, 0.2663, 0.8189], ["O", 0.1704, 0.0913, 0.9114], ["O", 0.4391, 0.6023, 0.9235], ["O", 0.3549, 0.3749, 0.6822], ["O", 0.8078, 0.1741, 0.7712], ["O", 0.5191, 0.0555, 0.6315], ["O", 0.8718, 0.5569, 0.9275], ["O", 0.9027, 0.4481, 0.7351], ["O", 0.3593, 0.904, 0.7264], ["O", 0.1665, 0.5759, 0.7185], ["Si", 0.3605, 0.3688, 0.9499], ["O", 0.7098, 0.3398, 0.9599], ["O", 0.2029, 0.3562, 0.6347], ["O", 0.6288, 0.8035, 0.8289], ["O", 0.1743, 0.4284, 0.9026], ["O", 0.9824, 0.0258, 0.6336], ["Si", 0.5486, 0.6447, 0.654], ["O", 0.6067, 0.4165, 0.786], ["O", 0.3856, 0.3515, 0.9163], ["O", 0.1863, 0.9527, 0.6997], ["O", 0.5238, 0.032, 0.9617], ["O", 0.6632, 0.0509, 0.9147], ["O", 0.766, 0.5838, 0.7466], ["O", 0.443, 0.0922, 0.6811], ["Si", 0.5695, 0.4077, 0.8194], ["O", 0.5587, 0.5399, 0.8287], ["Ti", 0.3593, 0.4863, 0.8934], ["Si", 0.4111, 0.1087, 0.8231], ["O", 0.3432, 0.2158, 0.6357], ["Si", 0.4397, 0.7282, 0.9408], ["O", 0.3491, 0.1029, 0.8549], ["O", 0.8081, 0.9311, 0.7638], ["O", 0.3525, 0.7651, 0.6278], ["O", 0.1049, 0.8092, 0.6322], ["O", 0.2226, 0.9744, 0.9488], ["Si", 0.3959, 0.7779, 0.6604], ["O", 0.6596, 0.3202, 0.6443], ["O", 0.4924, 0.8964, 0.8661], ["O", 0.6289, 0.7703, 0.6323], ["Ti", 0.9669, 0.7068, 0.6552], ["Si", 0.022, 0.4256, 0.719], ["O", 0.3678, 0.2283, 0.9611], ["O", 0.0764, 0.5827, 0.8325], ["Si", 0.1571, 0.073, 0.7118], ["O", 0.4114, 0.6414, 0.6674], ["O", 0.227, 0.7787, 0.8741], ["O", 0.6535, 0.3702, 0.8429], ["Si", 0.3274, 0.9471, 0.6954], ["Ti", 0.3367, 0.1167, 0.9253], ["Si", 0.8513, 0.4149, 0.9417], ["Si", 0.378, 0.8796, 0.8901], ["O", 0.3069, 0.2029, 0.722], ["O", 0.1992, 0.3389, 0.9577], ["O", 0.0116, 0.0213, 0.9604], ["O", 0.0346, 0.1606, 0.7803], ["O", 0.731, 0.9298, 0.8757], ["O", 0.8048, 0.6245, 0.6334], ["O", 0.0906, 0.8258, 0.834], ["Si", 0.9802, 0.2655, 0.7704], ["O", 0.9799, 0.8254, 0.9224], ["O", 0.0478, 0.4052, 0.7898], ["O", 0.3966, 0.6347, 0.8045], ["O", 0.0483, 0.7125, 0.967], ["O", 0.9875, 0.4339, 0.9601], ["O", 0.5726, 0.3608, 0.6962], ["Si", 0.9052, 0.5749, 0.7531], ["O", 0.5664, 0.1335, 0.821], ["O", 0.4826, 0.49, 0.6352], ["O", 0.8631, 0.2305, 0.6322], ["O", 0.4841, 0.499, 0.9656], ["Si", 0.9529, 0.9897, 0.6665], ["O", 0.8049, 0.1215, 0.9615], ["Si", 0.1257, 0.96, 0.815], ["O", 0.3072, 0.34, 0.8633], ["Si", 0.6517, 0.0209, 0.9482], ["O", 0.3964, 0.0265, 0.9018], ["O", 0.5437, 0.9016, 0.6734], ["O", 0.4909, 0.4567, 0.7375], ["Si", 0.9763, 0.0041, 0.7677], ["O", 0.7353, 0.1755, 0.8656], ["O", 0.0354, 0.3107, 0.7382], ["Si", 0.328, 0.3433, 0.6484], ["Si", 0.6889, 0.0135, 0.6881], ["O", 0.9873, 0.514, 0.6347], ["O", 0.1363, 0.0943, 0.8326], ["O", 0.8586, 0.5328, 0.6795], ["Si", 0.0812, 0.9759, 0.9362], ["O", 0.012, 0.9167, 0.7904], ["O", 0.3186, 0.8118, 0.822], ["O", 0.8154, 0.9942, 0.6776], ["O", 0.3956, 0.8047, 0.9174], ["Si", 0.2819, 0.2056, 0.8478], ["Si", 0.5704, 0.1545, 0.6581], ["Si", 0.9746, 0.4746, 0.8084], ["O", 0.8462, 0.3375, 0.8226], ["Si", 0.7716, 0.0835, 0.8888], ["O", 0.7025, 0.1639, 0.677], ["Si", 0.3785, 0.7665, 0.7951], ["Si", 0.4319, 0.3505, 0.7099], ["O", 0.8036, 0.6962, 0.9645], ["Ti", 0.0251, 0.3114, 0.924], ["O", 0.4786, 0.6518, 0.8712], ["O", 0.0414, 0.7196, 0.7429], ["O", 0.0515, 0.0119, 0.7382], ["O", 0.0829, 0.1065, 0.6858], ["O", 0.3247, 0.6719, 0.9648]]}, "structure_after_r2scan": {"lattice_angstrom": [[9.567, 5.524, 0.0], [-9.567, 5.524, 0.0], [0.0, 0.0, 47.134]], "sites_fractional": [["Ga", 0.0034, 0.5018, 0.595], ["Ga", 0.1639, 0.8316, 0.5955], ["Ga", 0.9992, 0.002, 0.5956], ["Ga", 0.17, 0.336, 0.5965], ["Ga", 0.3371, 0.6764, 0.5941], ["Ga", 0.3322, 0.1689, 0.5973], ["Ga", 0.5013, 0.5019, 0.5932], ["Ga", 0.665, 0.8296, 0.5952], ["Ga", 0.5017, 0.0018, 0.5942], ["Ga", 0.6679, 0.3314, 0.5952], ["Ga", 0.832, 0.6636, 0.5943], ["Ga", 0.8383, 0.1711, 0.5945], ["N", 0.1666, 0.6683, 0.581], ["N", 0.3311, 0.0016, 0.583], ["N", 0.1679, 0.1685, 0.582], ["N", 0.3363, 0.5063, 0.582], ["N", 0.5063, 0.8395, 0.5804], ["N", 0.5024, 0.3337, 0.5825], ["N", 0.6676, 0.665, 0.5808], ["N", 0.8304, 0.9996, 0.5823], ["N", 0.6706, 0.1703, 0.5811], ["N", 0.8328, 0.4966, 0.5817], ["N", 0.9965, 0.8337, 0.5817], ["N", 0.0073, 0.3374, 0.5814], ["Ga", 0.1664, 0.6669, 0.54], ["Ga", 0.3325, 0.0004, 0.5409], ["Ga", 0.1669, 0.1671, 0.5407], ["Ga", 0.3329, 0.5007, 0.5403], ["Ga", 0.5014, 0.8345, 0.5397], ["Ga", 0.5003, 0.3327, 0.5404], ["Ga", 0.6671, 0.6669, 0.5397], ["Ga", 0.8327, 0.9998, 0.5406], ["Ga", 0.6676, 0.1674, 0.5399], ["Ga", 0.8332, 0.4992, 0.5401], ["Ga", 0.9996, 0.8338, 0.5404], ["Ga", 0.0017, 0.3343, 0.5403], ["N", 0.0, 0.5, 0.5266], ["N", 0.1667, 0.8333, 0.5266], ["N", 0.0, 0.0, 0.5266], ["N", 0.1667, 0.3333, 0.5266], ["N", 0.3333, 0.6667, 0.5266], ["N", 0.3333, 0.1667, 0.5266], ["N", 0.5, 0.5, 0.5266], ["N", 0.6667, 0.8333, 0.5266], ["N", 0.5, 0.0, 0.5266], ["N", 0.6667, 0.3333, 0.5266], ["N", 0.8333, 0.6667, 0.5266], ["N", 0.8333, 0.1667, 0.5266], ["Ga", 0.0, 0.5, 0.4851], ["Ga", 0.1667, 0.8333, 0.4851], ["Ga", 0.0, 0.0, 0.4851], ["Ga", 0.1667, 0.3333, 0.4851], ["Ga", 0.3333, 0.6667, 0.4851], ["Ga", 0.3333, 0.1667, 0.4851], ["Ga", 0.5, 0.5, 0.4851], ["Ga", 0.6667, 0.8333, 0.4851], ["Ga", 0.5, 0.0, 0.4851], ["Ga", 0.6667, 0.3333, 0.4851], ["Ga", 0.8333, 0.6667, 0.4851], ["Ga", 0.8333, 0.1667, 0.4851], ["N", 0.1667, 0.6667, 0.4715], ["N", 0.3333, 1.0, 0.4715], ["N", 0.1667, 0.1667, 0.4715], ["N", 0.3333, 0.5, 0.4715], ["N", 0.5, 0.8333, 0.4715], ["N", 0.5, 0.3333, 0.4715], ["N", 0.6667, 0.6667, 0.4715], ["N", 0.8333, 1.0, 0.4715], ["N", 0.6667, 0.1667, 0.4715], ["N", 0.8333, 0.5, 0.4715], ["N", 0.0, 0.8333, 0.4715], ["N", 1.0, 0.3333, 0.4715], ["Ga", 0.1667, 0.6667, 0.43], ["Ga", 0.3333, 1.0, 0.43], ["Ga", 0.1667, 0.1667, 0.43], ["Ga", 0.3333, 0.5, 0.43], ["Ga", 0.5, 0.8333, 0.43], ["Ga", 0.5, 0.3333, 0.43], ["Ga", 0.6667, 0.6667, 0.43], ["Ga", 0.8333, 1.0, 0.43], ["Ga", 0.6667, 0.1667, 0.43], ["Ga", 0.8333, 0.5, 0.43], ["Ga", 0.0, 0.8333, 0.43], ["Ga", 1.0, 0.3333, 0.43], ["N", 0.0, 0.5, 0.4164], ["N", 0.1667, 0.8333, 0.4164], ["N", 0.0, 0.0, 0.4164], ["N", 0.1667, 0.3333, 0.4164], ["N", 0.3333, 0.6667, 0.4164], ["N", 0.3333, 0.1667, 0.4164], ["N", 0.5, 0.5, 0.4164], ["N", 0.6667, 0.8333, 0.4164], ["N", 0.5, 0.0, 0.4164], ["N", 0.6667, 0.3333, 0.4164], ["N", 0.8333, 0.6667, 0.4164], ["N", 0.8333, 0.1667, 0.4164], ["Ga", 0.0, 0.5, 0.3749], ["Ga", 0.1667, 0.8333, 0.3749], ["Ga", 0.0, 0.0, 0.3749], ["Ga", 0.1667, 0.3333, 0.3749], ["Ga", 0.3333, 0.6667, 0.3749], ["Ga", 0.3333, 0.1667, 0.3749], ["Ga", 0.5, 0.5, 0.3749], ["Ga", 0.6667, 0.8333, 0.3749], ["Ga", 0.5, 0.0, 0.3749], ["Ga", 0.6667, 0.3333, 0.3749], ["Ga", 0.8333, 0.6667, 0.3749], ["Ga", 0.8333, 0.1667, 0.3749], ["N", 0.1667, 0.6667, 0.3613], ["N", 0.3333, 1.0, 0.3613], ["N", 0.1667, 0.1667, 0.3613], ["N", 0.3333, 0.5, 0.3613], ["N", 0.5, 0.8333, 0.3613], ["N", 0.5, 0.3333, 0.3613], ["N", 0.6667, 0.6667, 0.3613], ["N", 0.8333, 1.0, 0.3613], ["N", 0.6667, 0.1667, 0.3613], ["N", 0.8333, 0.5, 0.3613], ["N", 0.0, 0.8333, 0.3613], ["N", 1.0, 0.3333, 0.3613], ["H", 0.3333, 1.0, 0.3396], ["H", 0.1667, 0.1667, 0.3396], ["H", 0.3333, 0.5, 0.3396], ["H", 0.5, 0.8333, 0.3396], ["H", 0.6667, 0.6667, 0.3396], ["H", 0.6667, 0.1667, 0.3396], ["H", 0.8333, 0.5, 0.3396], ["H", 0.0, 0.8333, 0.3396], ["H", 1.0, 0.3333, 0.3396], ["Ga", 0.0033, 0.5075, 0.9955], ["Ga", 0.1526, 0.8208, 0.9965], ["Ga", 0.0002, 0.9998, 0.0004], ["Ga", 0.1664, 0.3333, 0.9984], ["Ga", 0.3315, 0.6633, 0.0024], ["Ga", 0.3358, 0.1678, 0.0016], ["Ga", 0.498, 0.4966, 0.003], ["Ga", 0.6629, 0.8315, 0.0018], ["Ga", 0.4959, 0.0021, 0.0005], ["Ga", 0.6724, 0.3336, 0.9988], ["Ga", 0.8287, 0.6658, 0.0013], ["Ga", 0.8294, 0.1636, 0.0002], ["N", 0.1665, 0.6658, 0.0136], ["N", 0.3265, 0.9947, 0.0124], ["N", 0.1681, 0.1683, 0.0132], ["N", 0.3288, 0.4956, 0.0149], ["N", 0.4995, 0.8362, 0.0136], ["N", 0.5055, 0.3309, 0.0142], ["N", 0.6608, 0.6669, 0.0147], ["N", 0.8318, 0.9964, 0.0134], ["N", 0.6641, 0.1649, 0.014], ["N", 0.8345, 0.4993, 0.0132], ["N", 0.9982, 0.8342, 0.0139], ["N", 0.9991, 0.3315, 0.0119], ["Ga", 0.165, 0.6661, 0.0545], ["Ga", 0.3315, 0.9982, 0.0544], ["Ga", 0.1668, 0.1677, 0.0548], ["Ga", 0.3316, 0.4987, 0.0556], ["Ga", 0.4998, 0.834, 0.0553], ["Ga", 0.5018, 0.3328, 0.0553], ["Ga", 0.6664, 0.667, 0.0558], ["Ga", 0.8336, 0.9998, 0.0551], ["Ga", 0.6665, 0.1671, 0.055], ["Ga", 0.8341, 0.4992, 0.0544], ["Ga", 0.0008, 0.8338, 0.0548], ["Ga", 0.0006, 0.3341, 0.0538], ["N", 0.0, 0.5, 0.0687], ["N", 0.1667, 0.8333, 0.0687], ["N", 0.0, 0.0, 0.0687], ["N", 0.1667, 0.3333, 0.0687], ["N", 0.3333, 0.6667, 0.0687], ["N", 0.3333, 0.1667, 0.0687], ["N", 0.5, 0.5, 0.0687], ["N", 0.6667, 0.8333, 0.0687], ["N", 0.5, 0.0, 0.0687], ["N", 0.6667, 0.3333, 0.0687], ["N", 0.8333, 0.6667, 0.0687], ["N", 0.8333, 0.1667, 0.0687], ["Ga", 0.0, 0.5, 0.1102], ["Ga", 0.1667, 0.8333, 0.1102], ["Ga", 0.0, 0.0, 0.1102], ["Ga", 0.1667, 0.3333, 0.1102], ["Ga", 0.3333, 0.6667, 0.1102], ["Ga", 0.3333, 0.1667, 0.1102], ["Ga", 0.5, 0.5, 0.1102], ["Ga", 0.6667, 0.8333, 0.1102], ["Ga", 0.5, 0.0, 0.1102], ["Ga", 0.6667, 0.3333, 0.1102], ["Ga", 0.8333, 0.6667, 0.1102], ["Ga", 0.8333, 0.1667, 0.1102], ["N", 0.1667, 0.6667, 0.1238], ["N", 0.3333, 1.0, 0.1238], ["N", 0.1667, 0.1667, 0.1238], ["N", 0.3333, 0.5, 0.1238], ["N", 0.5, 0.8333, 0.1238], ["N", 0.5, 0.3333, 0.1238], ["N", 0.6667, 0.6667, 0.1238], ["N", 0.8333, 1.0, 0.1238], ["N", 0.6667, 0.1667, 0.1238], ["N", 0.8333, 0.5, 0.1238], ["N", 0.0, 0.8333, 0.1238], ["N", 1.0, 0.3333, 0.1238], ["Ga", 0.1667, 0.6667, 0.1653], ["Ga", 0.3333, 1.0, 0.1653], ["Ga", 0.1667, 0.1667, 0.1653], ["Ga", 0.3333, 0.5, 0.1653], ["Ga", 0.5, 0.8333, 0.1653], ["Ga", 0.5, 0.3333, 0.1653], ["Ga", 0.6667, 0.6667, 0.1653], ["Ga", 0.8333, 1.0, 0.1653], ["Ga", 0.6667, 0.1667, 0.1653], ["Ga", 0.8333, 0.5, 0.1653], ["Ga", 0.0, 0.8333, 0.1653], ["Ga", 1.0, 0.3333, 0.1653], ["N", 0.0, 0.5, 0.1789], ["N", 0.1667, 0.8333, 0.1789], ["N", 0.0, 0.0, 0.1789], ["N", 0.1667, 0.3333, 0.1789], ["N", 0.3333, 0.6667, 0.1789], ["N", 0.3333, 0.1667, 0.1789], ["N", 0.5, 0.5, 0.1789], ["N", 0.6667, 0.8333, 0.1789], ["N", 0.5, 0.0, 0.1789], ["N", 0.6667, 0.3333, 0.1789], ["N", 0.8333, 0.6667, 0.1789], ["N", 0.8333, 0.1667, 0.1789], ["Ga", 0.0, 0.5, 0.2204], ["Ga", 0.1667, 0.8333, 0.2204], ["Ga", 0.0, 0.0, 0.2204], ["Ga", 0.1667, 0.3333, 0.2204], ["Ga", 0.3333, 0.6667, 0.2204], ["Ga", 0.3333, 0.1667, 0.2204], ["Ga", 0.5, 0.5, 0.2204], ["Ga", 0.6667, 0.8333, 0.2204], ["Ga", 0.5, 0.0, 0.2204], ["Ga", 0.6667, 0.3333, 0.2204], ["Ga", 0.8333, 0.6667, 0.2204], ["Ga", 0.8333, 0.1667, 0.2204], ["N", 0.1667, 0.6667, 0.234], ["N", 0.3333, 1.0, 0.234], ["N", 0.1667, 0.1667, 0.234], ["N", 0.3333, 0.5, 0.234], ["N", 0.5, 0.8333, 0.234], ["N", 0.5, 0.3333, 0.234], ["N", 0.6667, 0.6667, 0.234], ["N", 0.8333, 1.0, 0.234], ["N", 0.6667, 0.1667, 0.234], ["N", 0.8333, 0.5, 0.234], ["N", 0.0, 0.8333, 0.234], ["N", 1.0, 0.3333, 0.234], ["H", 0.3333, 1.0, 0.2556], ["H", 0.1667, 0.1667, 0.2556], ["H", 0.3333, 0.5, 0.2556], ["H", 0.5, 0.8333, 0.2556], ["H", 0.6667, 0.6667, 0.2556], ["H", 0.6667, 0.1667, 0.2556], ["H", 0.8333, 0.5, 0.2556], ["H", 0.0, 0.8333, 0.2556], ["H", 1.0, 0.3333, 0.2556], ["Si", 0.568, 0.653, 0.8097], ["O", 0.2714, 0.6981, 0.7701], ["O", 0.2898, 0.8008, 0.6777], ["Si", 0.9072, 0.6701, 0.9456], ["O", 0.6511, 0.6204, 0.6771], ["O", 0.6828, 0.0059, 0.7216], ["O", 0.5382, 0.8845, 0.7798], ["O", 0.9943, 0.3604, 0.6857], ["O", 0.9395, 0.1449, 0.9019], ["Ti", 0.8901, 0.3557, 0.6558], ["O", 0.5895, 0.8391, 0.954], ["O", 0.9293, 0.5381, 0.7857], ["Ti", 0.2269, 0.7299, 0.7361], ["Si", 0.1892, 0.7353, 0.8391], ["Ti", 0.7022, 0.9912, 0.7594], ["Si", 0.5914, 0.803, 0.8616], ["O", 0.303, 0.0086, 0.8006], ["O", 0.9375, 0.8385, 0.6723], ["O", 0.6295, 0.6453, 0.7784], ["Si", 0.7206, 0.2421, 0.8393], ["Si", 0.6299, 0.5191, 0.7606], ["O", 0.8736, 0.3186, 0.914], ["Ti", 0.6946, 0.4849, 0.6682], ["O", 0.4258, 0.2582, 0.8186], ["O", 0.2012, 0.0569, 0.9179], ["O", 0.4493, 0.5955, 0.9229], ["O", 0.3637, 0.3758, 0.6822], ["O", 0.8241, 0.169, 0.7703], ["O", 0.5239, 0.0513, 0.6312], ["O", 0.8593, 0.5346, 0.9262], ["O", 0.9163, 0.4388, 0.7336], ["O", 0.3673, 0.9089, 0.7261], ["O", 0.1813, 0.5684, 0.7173], ["Si", 0.3489, 0.342, 0.9492], ["O", 0.7089, 0.3261, 0.9604], ["O", 0.2094, 0.3582, 0.6348], ["O", 0.6417, 0.795, 0.8286], ["O", 0.1775, 0.4242, 0.9023], ["O", 0.9909, 0.0283, 0.633], ["Si", 0.558, 0.6456, 0.6542], ["O", 0.6207, 0.4073, 0.785], ["O", 0.375, 0.3426, 0.9156], ["O", 0.1918, 0.9496, 0.6974], ["O", 0.5048, 0.022, 0.9594], ["O", 0.6634, 0.0384, 0.914], ["O", 0.7795, 0.5735, 0.7455], ["O", 0.4479, 0.0911, 0.6799], ["Si", 0.5862, 0.4, 0.8186], ["O", 0.5745, 0.5315, 0.828], ["Ti", 0.3636, 0.4766, 0.8933], ["Si", 0.4276, 0.1003, 0.8226], ["O", 0.3492, 0.2174, 0.6356], ["Si", 0.4353, 0.712, 0.9402], ["O", 0.3656, 0.0936, 0.8545], ["O", 0.8215, 0.9254, 0.7627], ["O", 0.3558, 0.7546, 0.6288], ["O", 0.1115, 0.8094, 0.6328], ["O", 0.2062, 0.9233, 0.9578], ["Si", 0.4044, 0.7753, 0.661], ["O", 0.6638, 0.3186, 0.6425], ["O", 0.5011, 0.8839, 0.8657], ["O", 0.6373, 0.7724, 0.6326], ["Ti", 0.9715, 0.7111, 0.6556], ["Si", 0.037, 0.419, 0.7175], ["O", 0.3633, 0.2045, 0.9612], ["O", 0.0903, 0.572, 0.8306], ["Si", 0.1656, 0.0704, 0.7102], ["O", 0.4253, 0.6437, 0.6694], ["O", 0.2339, 0.766, 0.872], ["O", 0.6722, 0.3626, 0.8416], ["Si", 0.335, 0.9467, 0.6948], ["Ti", 0.3523, 0.0569, 0.9353], ["Si", 0.8459, 0.395, 0.9406], ["Si", 0.3821, 0.8622, 0.8886], ["O", 0.3161, 0.1985, 0.7208], ["O", 0.1891, 0.3171, 0.9572], ["O", 0.0135, 0.007, 0.9613], ["O", 0.0508, 0.1542, 0.7788], ["O", 0.7395, 0.9192, 0.8763], ["O", 0.8115, 0.6252, 0.6333], ["O", 0.1041, 0.8161, 0.8314], ["Si", 0.9962, 0.2583, 0.7687], ["O", 0.9804, 0.8056, 0.9248], ["O", 0.064, 0.3976, 0.788], ["O", 0.4131, 0.6265, 0.8028], ["O", 0.018, 0.6721, 0.9697], ["O", 0.986, 0.4178, 0.9583], ["O", 0.5799, 0.3561, 0.6946], ["Si", 0.9187, 0.5646, 0.7519], ["O", 0.5824, 0.1241, 0.8203], ["O", 0.4887, 0.4921, 0.6351], ["O", 0.8642, 0.2234, 0.6319], ["O", 0.4688, 0.4716, 0.9656], ["Si", 0.9603, 0.9943, 0.6657], ["O", 0.7853, 0.1058, 0.9631], ["Si", 0.1427, 0.954, 0.8134], ["O", 0.3182, 0.3305, 0.8625], ["Si", 0.6403, 0.0084, 0.9474], ["O", 0.4015, 0.0059, 0.9027], ["O", 0.5519, 0.9043, 0.6731], ["O", 0.5041, 0.4504, 0.737], ["Si", 0.99, 0.9975, 0.7664], ["O", 0.7483, 0.1652, 0.8651], ["O", 0.0494, 0.3021, 0.7362], ["Si", 0.3346, 0.345, 0.6484], ["Si", 0.6969, 0.0175, 0.6874], ["O", 0.9915, 0.5088, 0.634], ["O", 0.154, 0.0862, 0.8317], ["O", 0.8661, 0.5329, 0.6788], ["Si", 0.0845, 0.9502, 0.9402], ["O", 0.0294, 0.9119, 0.7887], ["O", 0.3333, 0.8017, 0.8204], ["O", 0.825, 0.0025, 0.6766], ["O", 0.385, 0.7823, 0.9165], ["Si", 0.2989, 0.1978, 0.8473], ["Si", 0.5754, 0.1541, 0.6571], ["Si", 0.9877, 0.4625, 0.8069], ["O", 0.8631, 0.3252, 0.8219], ["Si", 0.7794, 0.0732, 0.8893], ["O", 0.7076, 0.167, 0.6766], ["Si", 0.3946, 0.758, 0.7934], ["Si", 0.4413, 0.3471, 0.7091], ["O", 0.7864, 0.6726, 0.964], ["Ti", 0.0313, 0.3078, 0.9239], ["O", 0.4892, 0.6413, 0.8704], ["O", 0.0555, 0.7095, 0.742], ["O", 0.0609, 0.0043, 0.7365], ["O", 0.092, 0.1089, 0.6849], ["O", 0.3205, 0.6529, 0.9643]]}, "definitions": "The barrier for holes is the channel's valence edge less the insulator's, and that for electrons is the insulator's conduction edge less the channel's. By our own rule, the glass's valence edge passes over one filled level for every 20 anions, which in oxides usually puts it 0.2 to 0.7 eV under the highest, and with nitrogen can put it further. Its conduction edge passes over up to as many empty levels that are spread over fewer than ten atoms.", "run_times": ["r²SCAN and HSE06 on the channel's crystal (4 atoms): 11 s on 16 vCPUs (Intel Xeon).", "melt, quench and vibrations of the glass with PET-MAD, 6 runs (120 atoms): 1,881 to 2,859 s each on 4 vCPUs (AMD EPYC).", "r²SCAN relaxation of the glass in the DFT code, 6 runs (120 atoms): 203 to 392 s each on 16 vCPUs (AMD EPYC).", "levels of the glass in the DFT code, once with HSE06 and twice with dielectric-dependent PBE0, 6 runs (120 atoms): 291 to 526 s each on 16 vCPUs (AMD EPYC, Intel Xeon).", "melt and quench of the insulator on the channel with PET-MAD, 10 runs (297 atoms): 1,023 to 2,937 s each on 16 vCPUs (AMD EPYC, Intel Xeon).", "r²SCAN relaxation of the stack in the DFT code, 10 runs (387 atoms): 346 to 816 s each on 16 vCPUs (AMD EPYC, Intel Xeon)."]}